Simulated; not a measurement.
{"formula": "Ta3InB2", "space_group": "P6_3/mmc", "property": "plasma frequency and Fermi velocity", "method": {"name": "r²SCAN", "program": "The DFT code and BoltzTraP2 26.3.1", "known_error": "In our tests on 28 metals, its plasma frequencies missed the measured ones by 13% in the median and were mostly too high, most of all in the magnets Fe and FeSn, at 1.7 and 2.6 times the measured."}, "notes": ["BoltzTraP2 interpolated the bands from 4592 irreducible k-points. The sums over the Fermi surface are at 300 K, without spin–orbit coupling. The plasma frequency is Drude's, unscreened. All electrons are taken to have one mean free path λ, which isn't calculated. Correlations that make electrons heavier are left out."], "structure": {"cell": {"a": 3.266, "c": 19.427}, "sites": [["Ta", "2a", 0, 0, 0], ["Ta", "4f", "1/3", "2/3", 0.1276], ["In", "2b", 0, 0, 0.25], ["B", "4f", "1/3", "2/3", 0.5689]], "relaxed_in": "r²SCAN", "starting_structure": "a calculated one from the Open Quantum Materials Database"}, "values": {"plasma_frequency_eV": 3.12, "rms_fermi_velocity_1e5_m_per_s": 4.14, "resistivity_times_mean_free_path_1e-16_ohm_m2": 25.2, "lowest_plasma_frequency_eV": 3.05, "highest_plasma_frequency_eV": 3.16, "resistivity_times_mean_free_path_along_best_axis_1e-16_ohm_m2": 24.6, "resistivity_times_mean_free_path_along_worst_axis_1e-16_ohm_m2": 26.4}, "ground_state": {"method": "r²SCAN", "program": "dft", "energy_above_hull_meV_per_atom": 73, "magnetic_order": "none"}, "notes_on_the_results": {"notes": ["The plasma frequency is 3.16 eV in the ab plane and 3.05 along c, with a root mean square of 3.12. On their own k-mesh, these sums have 0.33 states per eV and atom at the Fermi level.", "The resistivity times λ is 24.6 × 10⁻¹⁶ Ω m² in the ab plane and 26.4 along c, with a harmonic mean of 25.2."]}, "run_times": {"this_property": ["r²SCAN single point with band energies (12 atoms, 288 k-points, bands at 48 k-points): 12 s on 4 vCPUs (Intel Xeon).", "r²SCAN single point with band energies, 12 runs (12 atoms, 288 k-points): from 6 s (bands at 132 k-points) to 31 s (bands at 320 k-points) on 16 vCPUs, summing to 3.8 min.", "BoltzTraP2, band interpolation and Boltzmann transport, 5 runs (12 atoms, 6 bands): from 4 s (240 irreducible k-points) to 28 s (1,740 irreducible k-points) on 4 vCPUs (AMD EPYC), summing to 48 s.", "BoltzTraP2, band interpolation and Boltzmann transport (12 atoms, 6 bands, 4,592 irreducible k-points): 2.0 min on 32 vCPUs (Intel Xeon).", "Together these used 2.2 vCPU-hours."]}}